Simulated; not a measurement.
{"formula": "Ag4HgGe2S7", "space_group": "Cc", "property": "point defect", "of": {"defect": "Sr on Ag's site", "site": ["Ag", "4a", 0, 0.1067, 0]}, "method": {"name": "r²SCAN supercell at one k-point, searched from several starting structures in PBEsol, corrected for its size, and set against HSE06's band edges", "program": "VASP 6.6.1, with our DFT code for the band edges and the permittivity, and pydefect 0.10.1 for the correction", "known_error": "Twenty donors' levels were 0.15 eV from measured ones on average, but the seven deeper than 0.1 eV were 0.4 off and the worst 1.4; formation energies were 0.5 eV off for Schottky and Frenkel pairs, nearly all in halides, and a like calculation of neutral oxygen vacancies was 0.8 eV off."}, "notes": ["Only the nearest neighbours are listed, so longer bonds may be left out.", "The remaining notes are on the crystal's structure and ground state.", "r²SCAN puts Cu's and Ag's filled d levels too high, so such a compound's gap is typically 0.6 to 1.1 eV too narrow, and can close."], "structure": {"cell": {"a": 17.621, "b": 6.818, "c": 10.585, "beta": 92.79}, "sites": [["Ag", "4a", 0, 0.1067, 0], ["Ag", "4a", 0.0644, 0.2815, 0.3645], ["Ag", "4a", 0.2144, 0.3136, 0.0716], ["Ag", "4a", 0.2775, 0.1711, 0.4555], ["Hg", "4a", 0.4293, 0.1648, 0.186], ["Ge", "4a", 0.1385, 0.179, 0.7119], ["Ge", "4a", 0.3487, 0.3291, 0.7844], ["S", "4a", 0.0495, 0.3299, 0.8215], ["S", "4a", 0.1074, 0.1254, 0.1683], ["S", "4a", 0.1638, 0.3384, 0.5404], ["S", "4a", 0.2439, 0.1703, 0.8556], ["S", "4a", 0.3147, 0.3594, 0.2522], ["S", "4a", 0.3902, 0.1855, 0.6122], ["S", "4a", 0.4342, 0.2882, 0.9418]], "relaxed_in": "r²SCAN", "starting_structure": "a calculated one from the Materials Project"}, "values": {"host_band_gap_eV": 1.62, "stable_charges": [1, 0], "transition_levels": [{"charges": "+1/0", "above_valence_band_eV": 1.61, "below_conduction_band_eV": 0.01, "kind": "shallow donor"}], "formation_energy_with_fermi_level_at_valence_band_top_eV": {"+1": -0.19, "0": 1.42, "-1": 3.22}, "formation_energy_with_fermi_level_in_mid_gap_eV": 0.62, "growth_for_these_energies": {"favours_the_defect": "most", "chemical_potentials_from_elements_at_0_K_eV": {"Sr": -4.69, "Ag": -0.01}, "in_equilibrium_with": ["elemental Hg", "solid Ag₂HgGeS₄ from the Materials Project", "solid GeS₂ from the Materials Project", "solid SrAg₂GeS₄ from OQMD"]}}, "ground_state": {"method": "r²SCAN", "program": "our DFT code", "energy_above_hull_meV_per_atom": 3, "magnetic_order": "none"}, "notes_on_the_results": {"notes": ["Charges from +1 to −1 were calculated, in a supercell of 84 atoms whose images lie 10.6 Å apart. There, at one mean-value k-point, away from Γ, VASP relaxed eleven defect structures with PBEsol, and then, with r²SCAN, the best at each charge that the defect held. A relaxation stops, often at its first step in the second functional, once it is predicted to gain under 4 meV more in the first or 8 meV in the second, and that gain is counted. One that runs out of steps may have up to 50 meV left. The size correction (after Kumagai and Oba) uses a static permittivity of 11.6 to 14.5 by axis. Of three sites it is on the one that is lowest at a charge of +1, by 0.15 and 0.20 eV in PBEsol. Its other charges were started only there, and on another site its levels may differ. Of the four sites that Ag has, only three were calculated.", "Aligned by the mean electrostatic potential, HSE06's valence-band top lies 0.49 eV below r²SCAN's, and its conduction-band bottom 0.21 eV above r²SCAN's, whose gap is 0.92 eV with the supercell's settings. These values leave out spin–orbit coupling, which hardly changes the ground state's gap. Unless it is said below, a deep level stays put while those edges move, so its depth changes by that edge's shift.", "The level (+1/0) is shallow: no deeper state of its electron was found by a search that began in PBEsol, and a hydrogen-like model with a calculated band mass of 0.18 free-electron masses binds it by roughly 0.014 eV. No negative state was found to be stable in the gap (though the crossing (+1/−1) lies only 0.08 eV inside the conduction band).", "At a charge of +1, it has 5 S at 2.89 to 3.26 Å, where Ag had 4 S at 2.52 to 2.72 Å, and lies 0.5 Å off the site.", "At a charge of −1 it or the atoms near it can rearrange, but the best such structure that was found misses being stable by 0.18 eV where it comes nearest: it has 5 S at 2.87 to 3.02 Å, where Ag had 4 S at 2.52 to 2.72 Å, and lies 0.6 Å off the site, and 2 S atoms have moved 0.6 to 0.8 Å off their sites.", "These energies put the crystal 3 meV per atom above its competing phases of other formulas, which is within the functional's error, so it is taken as level with them, which narrows the chemical potentials' range or fixes them.", "At a charge of −1 the extra electrons spread widely from each of the search's usual starting structures that settled in PBEsol, whose conduction band lies too low. So four distorted starting structures were relaxed again at a k-point where that band lies 0.43 eV higher. The lowest structure that kept those electrons localised was relaxed in r²SCAN at the usual k-point, and kept them there too.", "With the Fermi level less than 0.19 eV above the valence-band top its energy is below zero, so it would form until it had pushed the Fermi level back."]}, "run_times": {"this_property": ["Our DFT code, HSE06 single point with band energies (28 atoms, 30 k-points, bands at 3 k-points): 9.1 min on 32 vCPUs (AMD EPYC).", "Our DFT code, r²SCAN single point with band energies (28 atoms, 30 k-points, bands at 4 k-points): 18 s on 16 vCPUs (AMD EPYC).", "Our DFT code, r²SCAN DFPT Γ-point phonons, permittivity and Born charges with their ground state (28 atoms, 45 k-points, 144-point k-mesh for the density and further k-points of its own for the field's response): 14 min on 16 vCPUs (AMD EPYC).", "Our DFT code, r²SCAN DFPT Γ-point phonons with their ground state (28 atoms, 162 k-points): 23 min on 16 vCPUs (AMD EPYC).", "pydefect, finite-size charge corrections, 14 runs: 2 to 4 s each on 4 vCPUs (AMD EPYC), summing to 38 s.", "Its runs, timed or not, include those on the perfect crystal, and any on an element, but not those behind its hull of competing phases."]}}